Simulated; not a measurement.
{"formula": "Ba3In2O5F2", "space_group": "I4/mmm", "property": "Bader charges", "method": {"name": "r²SCAN, with Bader's analysis of the density", "program": "our DFT code", "known_error": "In our tests on over 100 crystals, our DFT code's and VASP's mean charges of an element differed by 0.01 e in the median, and by about 0.3 e at most, in perchlorates, where our DFT code's match a calculation with all the electrons."}, "notes": ["A Bader charge is not an oxidation state: in a salt it's usually smaller, and in an alloy it also counts how the atoms share the space.", "Our own script averages the atoms' charges, and gives any maximum of the density on a bond between two like atoms of a non-metal or metalloid to those atoms.", "The remaining notes are on the crystal's structure and ground state.", "The gap of an oxide of Zn, Cd, In or tetravalent Sn in r²SCAN is often half the real one."], "values": {"mean_charges_e": {"Ba": 1.59, "In": 1.94, "O": -1.38, "F": -0.87}, "mean_basin_volumes_Å3": {"Ba": 24.5, "In": 11.4, "O": 14.1, "F": 16.8}}, "structure": {"cell": {"a": 4.2, "c": 22.723}, "sites": [["Ba", "2a", 0, 0, 0], ["Ba", "4e", 0, 0, 0.1765], ["In", "4e", 0, 0, 0.4081], ["O", "2b", 0, 0, 0.5], ["O", "8g", 0, 0.5, 0.1039], ["F", "4e", 0, 0, 0.2961]], "relaxed_in": "r²SCAN", "starting_structure": "a calculated one from the Materials Project"}, "ground_state": {"method": "r²SCAN", "program": "our DFT code", "energy_above_hull_meV_per_atom": 10, "magnetic_order": "none"}, "run_times": {"this_property": ["Our DFT code, r²SCAN single point with Bader charges (12 atoms, 243 k-points): 13 s on 4 vCPUs (AMD EPYC)."]}}